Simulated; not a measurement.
{"formula": "AcHAt2", "space_group": "R3m", "property": "refractive index and optical absorption", "method": {"name": "r²SCAN+rVV10 by independent particles, moved to HSE06's gap, without excitons, local fields, phonons or spin–orbit coupling", "program": "dft", "known_error": "In our tests on 54 crystals with direct gaps over 1.2 eV, it missed the refractive index measured below the gap by 3% on average, while Abbe numbers were about a quarter too high, and absorption near the edge was often only half the measured."}, "notes": ["Local fields would lower the index and the absorption most for light polarised perpendicular to its layers. In our tests on four layered semiconductors, that index less the one within the layers was 0.2 to 0.6 too high, so a large birefringence may be half the real one, and a small one many times too small or of the wrong sign. If p, d or f levels of At form a band edge, spin–orbit coupling mixes them, which can brighten a weak or forbidden transition, though not one that parity forbids, and can shrink the spread between polarisations.", "The onsets rest on HSE06's gap, which is too narrow in such halides, and leave out excitons, which lower a real edge and so take back part of that error. In our tests on five, that gap lay from 1.5 eV under the measured edge of absorption to 0.3 above it.", "Coordinates of k are in the reciprocal axes of the conventional cell.", "The remaining notes are on the crystal's structure and ground state.", "Nearly all the compounds of At from which the hull is built are copies of like elements' compounds, so a missing competing phase is likelier than usual.", "Spin–orbit coupling, left out unless a result names it, is strong in At. In our r²SCAN tests it raised four astatides' formation energies by 0.2 eV per At atom, lowered KAtF₄'s by as much, and narrowed the astatides' gaps by up to 0.9 eV.", "The gap in r²SCAN+rVV10 is typically 20 to 30% too narrow, by our tests.", "With spin–orbit coupling a gap in r²SCAN+rVV10 is usually too narrow, so it needn't be nearer the real one than the gap without."], "caution": "Some of these results are doubtful; see the notes after them.", "values": {"refractive_index_at_long_wavelengths": 2.29, "electronic_permittivity": 5.24, "refractive_index_at_589_nm": 2.4, "refractive_index_at_589_nm_by_polarisation": {"across c": 2.39, "along c": 2.42}, "birefringence_at_long_wavelengths": 0.029, "birefringence_at_589_nm": 0.03, "abbe_number": 16, "onset_of_direct_absorption_at_1_per_μm_eV": 4.06, "onset_above_band_gap_eV": 0.18, "onset_of_direct_absorption_at_10_per_μm_eV": 4.18, "direct_absorption_at_589_nm_per_μm": 0, "efficiency_of_an_ideal_solar_cell_0.5_μm_thick_by_direct_absorption_percent": 0.0}, "structure": {"cell": {"a": 4.409, "c": 24.4}, "sites": [["Ac", "3a", 0, 0, 0], ["H", "3a", 0, 0, 0.3333], ["At", "3a", 0, 0, 0.5705], ["At", "3a", 0, 0, 0.7628]], "relaxed_in": "r²SCAN+rVV10", "starting_structure": "a guess, made by putting other elements into another crystal's structure, with its cell estimated from like compounds, by learned potentials and a fit to DFT's volumes"}, "ground_state": {"method": "r²SCAN+rVV10", "program": "dft", "energy_above_hull_meV_per_atom": 0, "magnetic_order": "none"}, "notes_on_the_results": {"notes": ["Every transition is moved up by 0.35 eV, which makes the least direct gap 3.89 eV, as in HSE06. That is also its band gap, to within 0.02 eV.", "The transition across r²SCAN+rVV10's least direct gap, at the zone-boundary point k = (0, 0, 1.5), is forbidden or nearly so: its Kane energy 2|p|²/m is under 0.01 eV. The first transition at that point whose mean Kane energy is 1 eV or more lies 0.33 eV higher.", "Some polarisation reaches 1 per μm at 4.03 eV, and at 4.12 eV all of them do, a spread of 0.09 eV. By axis, it is first reached at 4.03 eV across c and 4.12 eV along c.", "Up to 11 eV, the mean ε₂, smoothed by 0.1 eV, has a peak of 11 at 6.0 eV.", "Spin–orbit coupling, which is left out, narrows the least direct gap by 0.77 eV, and may move the onsets by as much. A solar cell's efficiency could be far from this one."]}, "run_times": {"this_property": ["HSE06 single point with band energies (4 atoms, 49 k-points, bands at 5 k-points): 43 s on 16 vCPUs (Intel Xeon).", "r²SCAN+rVV10 single point with independent-particle optics, 2 runs (4 atoms, 196 k-points): 31 s (1 k-point for the optics, 24 empty bands) and 6.8 min (37 empty bands, k·p interpolation between the k-points) on 4 vCPUs (Intel Xeon).", "Together these used 41 vCPU-minutes."]}}